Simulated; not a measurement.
{"formula": "CeHf3O8", "space_group": "P1", "property": "relaxed structure and formation energy", "method": {"name": "r²SCAN", "program": "dft", "known_error": "On oxides and halides in our tests, it missed measured formation enthalpies by 0.07 eV per atom and volumes by 1% on average."}, "notes": ["A learned potential took the relaxation's first steps, and DFT finished it. No distortion of lower symmetry was looked for, except any that an order of spins or orbitals brings, so the crystal may be unstable against one.", "The values with spin–orbit coupling rest on a further run, with no atom moved. All the others leave it out.", "The hull is built from a list of measured and predicted phases of these elements, in the same method. Most of those were relaxed by a learned potential and then loosely by DFT, which in a few left the potential's cell as it was.", "In our tests the cohesive energies of 22 transition metals missed by 0.4 eV per atom on average, and a compound carries its elements' errors in proportion.", "A label such as Hf1 counts that element's sites, in the structure's order.", "The formation energy is relative to fcc Ce, hcp Hf and O₂ molecules.", "Our list of phases has no other structure of this formula, so none was compared.", "The gap in r²SCAN is typically 20 to 30% too narrow, by our tests.", "With spin–orbit coupling a gap in r²SCAN is usually too narrow, so it needn't be nearer the real one than the gap without."], "structure": {"cell": {"a": 5.154, "b": 5.175, "c": 5.311, "alpha": 91.42, "beta": 90.39, "gamma": 91.58}, "sites": [["Ce", "1a", 0, 0, 0], ["Hf", "1a", 0.0246, 0.5139, 0.4563], ["Hf", "1a", 0.4815, 0.5132, 0.9538], ["Hf", "1a", 0.4838, 0.0194, 0.513], ["O", "1a", 0.2192, 0.2694, 0.705], ["O", "1a", 0.244, 0.7559, 0.74], ["O", "1a", 0.2951, 0.7592, 0.2535], ["O", "1a", 0.2996, 0.2706, 0.2233], ["O", "1a", 0.6626, 0.1782, 0.8456], ["O", "1a", 0.7218, 0.6904, 0.6495], ["O", "1a", 0.8116, 0.6293, 0.1434], ["O", "1a", 0.8166, 0.1615, 0.365]], "relaxed_in": "r²SCAN", "before_relaxation": {"source": "an ordered model of a disordered alloy, made by putting other elements into a structure from the Materials Project or the Crystallography Open Database and relaxing it with the learned potential PET-OMat", "space_group": "P1", "cell": {"a": 5.166, "b": 5.204, "c": 5.336, "alpha": 91.39, "beta": 90.36, "gamma": 91.66}, "sites": [["Ce", "1a", 0, 0, 0], ["Hf", "1a", 0.0252, 0.5149, 0.4531], ["Hf", "1a", 0.4813, 0.5145, 0.9505], ["Hf", "1a", 0.4842, 0.0209, 0.5131], ["O", "1a", 0.2203, 0.2704, 0.7022], ["O", "1a", 0.2447, 0.7566, 0.738], ["O", "1a", 0.2943, 0.7628, 0.2517], ["O", "1a", 0.2976, 0.2751, 0.2208], ["O", "1a", 0.6654, 0.1831, 0.8421], ["O", "1a", 0.7225, 0.6935, 0.6471], ["O", "1a", 0.8087, 0.6336, 0.143], ["O", "1a", 0.8133, 0.167, 0.3615]]}}, "values": {"formation_energy_eV_per_atom": -3.724, "energy_above_hull_meV_per_atom": 56, "cohesive_energy_eV_per_atom": 7.54, "band_gap_eV": 2.2, "gap_is_direct": false, "least_direct_gap_eV": 2.26, "density_g_per_cm3": 9.43, "volume_Å3_per_atom": 11.8, "magnetic_order": "none", "formation_energy_with_spin_orbit_eV_per_atom": -3.722, "band_gap_with_spin_orbit_eV": 2.08, "least_direct_gap_with_spin_orbit_eV": 2.13, "dimensions_of_bonding": 3, "is_polar": true, "nearest_neighbours_Å": {"Hf–O": 2.02, "Ce–O": 2.16}, "neighbours": {"Ce": "8 O (7 at 2.16 to 2.42 and 1 at 2.79 Å) [1 more O at 3.49 Å]", "Hf1, Hf2 and Hf3": "7 O at 2.02 to 2.27 Å", "O1, O2 and O3": "3 Hf at 2.12 to 2.25 Å and 1 Ce at 2.26 to 2.42 Å", "O4": "3 Hf (1 at 2.13, 1 at 2.26 and 1 at 2.27 Å) and 1 Ce at 2.35 Å", "O5 and O8": "2 Hf at 2.02 to 2.13 Å and 1 Ce at 2.16 to 2.31 Å", "O6": "3 Hf (1 at 2.09, 1 at 2.24 and 1 at 2.26 Å) and 1 Ce at 2.79 Å", "O7": "2 Hf at 2.04 and 2.09 Å and 1 Ce at 2.28 Å"}, "shortest_distances_of_other_pairs_Å": {"Hf–Hf": 3.42, "Ce–Hf": 3.54}, "lowest_mixture_of_other_formulas": [{"formula": "HfO2", "space_group": "P2_1/c", "share_of_atoms": 0.75, "formation_energy_eV_per_atom": -3.802, "structure_is_from": "the Materials Project"}, {"formula": "CeO2", "space_group": "Fm-3m", "share_of_atoms": 0.25, "formation_energy_eV_per_atom": -3.718, "structure_is_from": "the Materials Project"}], "energy_above_that_mixture_meV_per_atom": 56}, "notes_on_the_results": {"notes": ["Through its 8 O, Ce shares edges with 9 Hf, and corners with 3 Hf. Through its 7 O, each Hf shares edges with 3 Ce and 4 Hf, and corners with 1 Ce and 4 Hf.", "No moments survive from a start with parallel spins.", "The band gap is indirect, from Γ to the zone-boundary point k = (0.5, −0.5, 0.5). The least direct gap lies at Γ. Here k is in the reciprocal axes of the conventional cell."]}, "run_times": {"relaxation_and_ground_state": ["The learned potential PET-MAD, first guess at the structure, which DFT may not use (12 atoms): 10 s on 4 vCPUs (Intel Xeon).", "r²SCAN single point, 2 runs (12 atoms): 10 s (48 k-points) and 61 s (72 k-points, spin-polarised) on 4 vCPUs (AMD EPYC).", "r²SCAN single point (12 atoms, 250 k-points): 20 s on 16 vCPUs (AMD EPYC).", "r²SCAN relaxation (12 atoms, 72 k-points, 7 steps): 28 s on 16 vCPUs (AMD EPYC).", "r²SCAN single point with band energies (12 atoms, 72 k-points, bands at 215 k-points): 21 s on 16 vCPUs (AMD EPYC).", "r²SCAN single point with band energies (12 atoms, 72 k-points, bands at 59 k-points): 23 s on 4 vCPUs (AMD EPYC).", "r²SCAN+SOC single point with band energies, 2 runs (12 atoms, 48 k-points): 34 s (bands at 13 k-points) and 4.6 min (with a search for the band edges over many further k-points) on 16 vCPUs (AMD EPYC).", "Together these used 1.8 vCPU-hours."]}}